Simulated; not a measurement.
{"title": "On fluorinated α-Al₂O₃(0001), with 15.3 F per nm², one Al atom takes 1 OiPr in exchange for the surface's halide", "sort": "ligand exchange", "process": "A model of a step in thermal atomic layer etching. Materials and reagents are varied systematically, so this pair needn't be a known or workable etch.", "surface": "fluorinated α-Al₂O₃(0001), with 15.3 F per nm². The reacting atom is one of the top Al atoms, chosen for its bonds to F. It starts with 3 O and 3 F as neighbours, of which no F is terminal.", "notation": "Each energy is that of its equation's right side less the left, so it's negative where energy is released. What isn't in square brackets is a gas. OiPr is isopropoxide.", "series": [{"series": "On fluorides and fluorinated surfaces, a metal atom takes 1 OiPr in exchange for the surface's halide", "what_changes": "the surface", "here": "fluorinated α-Al₂O₃(0001), with 15.3 F per nm²"}, {"series": "On fluorinated α-Al₂O₃(0001), with 15.3 F per nm², one Al atom takes 1 of an anionic ligand in exchange for the surface's halide", "what_changes": "the ligand", "here": "OiPr"}, {"series": "On fluorinated α-Al₂O₃(0001), with 15.3 F per nm², one Al atom takes one OiPr after another", "what_changes": "their number", "here": 1}], "method": {"slab": "The slab was cut from the bulk crystal, with 4 Al–O₃–Al layers, of which the lowest is held. Each outer Al and its three O were replaced by three F. Its back has the same ending, which is held too. For this record DFT relaxed all but the 28 held atoms of the slab's 126 (Al₄₂O₄₂F₄₂), in a periodic cell of 12.58 by 12.58 Å at 120° (1.37 nm²) that is 25 Å high.", "dft": "Plane-wave PAW DFT in our DFT code, with a cutoff of 570 eV (around which the plane waves fade out), the Γ point alone, Gaussian smearing of 0.02 eV and a dipole correction. Each gas is one molecule in a box, at the same cutoff. Structures were converged on r²SCAN+rVV10's own forces, to 0.03 eV/Å unless a doubt says otherwise, by our optimiser, in which a learned potential only chooses the next point. Each energy is then a single point with a search for lower electronic states, magnetic ones included. The values in HSE06-D3(BJ), rev-vdW-DF2, RPBE and ωB97M-V are such single points on r²SCAN+rVV10's structures, and not those methods' own minima or saddles. RPBE has no dispersion term, so can put a state that dispersion binds, as it does a large adsorbed molecule, far too high.", "search": "Each changed surface was searched with the potential PET-MAD-S 1.6, learned from r²SCAN without spin, with D3(BJ) added, in 144 to 480 relaxations from random starts, short hot dynamics, ligands placed anew and hops of anions. Only forms in which every ligand is whole and bonded to the reacting atom, and no other metal atom has moved by over 1.6 Å, were counted. Those counts include a deeper search, from new starts and with more moves of anions, for the surface without its Al atom and 3 F. The vacancy was also searched without the limit on moves, which gained 0.1 eV at most. Molecules' shapes and spins were searched with the learned potential OrbMol-v2. DFT relaxed the lowest one or few of each, and its own lowest is given. A lower form may exist."}, "known_errors": ["This sort missed our check against the temperatures at which chlorosilanes and TiCl₄ begin to etch fluoride powders, which tests only an order. Over 17 cases, the energy of an atom's whole removal from one flat face in r²SCAN+rVV10 put 28 of 38 like pairs (74%) in the measured order, where the mark was 75% and chance gives 50%. Those cases rest on seven slabs, and no other ligand or sort of surface was tested.", "A search with twice the effort and another seed led DFT to a form of one of the changed surfaces over 0.1 eV lower in 11 of 46 repeated cases (by up to 1.33 eV). Those repeats were made without any deeper search. On halides, slabs with 1.5 to 2.1 times the atoms changed 12 cases' energies by 0.076 eV on average (2.1% of their mean size), and by at most 0.22. VASP, on the same structures and where it found the same total moments, changed 26 cases' energies by 0.035 eV on average (1.3% of their mean size), and by at most 0.18. A finer k-mesh changed 24 cases' energies by 0.007 eV on average (0.2% of their mean size), and by at most 0.08.", "With two or more ligands on the atom, one search alone can miss a far lower form. ", "Molecules and crystals passed our check of the changes between like cases, against measured or tabulated enthalpies, which include the vibrations that these energies lack. r²SCAN+rVV10's mean errors, with their shares of the enthalpies' mean size, were 0.17 eV (5%) for 19 sublimations of halides, 0.10 eV (9%) for 13 gaseous dimers and adducts, 0.31 eV (33%) for 9 gas reactions that each exchange two to four F for Cl (half of it from InF₃ alone) and 0.33 eV (35%) for 4 reactions that form gaseous acetylacetonates. In the first two groups its values mostly lie above the enthalpies. On r²SCAN+rVV10's structures the four shares were 4, 8, 50 and 52% in HSE06-D3(BJ); 11, 10, 39 and 46% in rev-vdW-DF2; 43, 42, 41 and 53% in RPBE; 4, 5, 35 and 24% in ωB97M-V.", "Energies are electronic ones, extrapolated to no smearing, with no zero-point, thermal or entropy terms and no spin–orbit coupling. They hold for this slab and coverage, and the slab's size wasn't varied for this case.", "These are differences between minima. No barrier was calculated, nor any decomposition of the ligands, and each gas is the one written molecule, though some would condense or form larger ones."], "doubts": ["Its metal atoms are sixfold, under a closed layer of bridging F, so it's probably far less reactive than a rough fluorinated surface."], "values": [{"quantity": "energy to take up the last ligand from its acid", "definition": "[the starting surface] + iPrOH → [the surface with 1 OiPr on its Al atom and 1 F fewer] + HF", "eV": {"r²SCAN+rVV10": 0.27, "HSE06-D3(BJ)": 0.15, "rev-vdW-DF2": 0.25, "RPBE": 0.93, "ωB97M-V": 0.15}, "agreement": "The 4 methods with dispersion agree on the sign, and span 0.12 eV, or 44% of r²SCAN+rVV10's value. RPBE, without dispersion, has the same sign as r²SCAN+rVV10."}, {"quantity": "energy for the atom to leave with its ligands", "definition": "[the surface with 1 OiPr on its Al atom and 1 F fewer] → [the surface without its Al atom and 3 F] + AlF₂(OiPr)", "eV": {"r²SCAN+rVV10": 5.06, "HSE06-D3(BJ)": 4.89, "rev-vdW-DF2": 4.2, "RPBE": 2.05, "ωB97M-V": 4.97}, "agreement": "The 4 methods with dispersion agree on the sign, and span 0.86 eV, or 17% of r²SCAN+rVV10's value. RPBE, without dispersion, has the same sign as r²SCAN+rVV10."}, {"quantity": "energy for the atom to leave as its plain halide", "definition": "[the starting surface] → [the surface without its Al atom and 3 F] + AlF₃", "eV": {"r²SCAN+rVV10": 4.86, "HSE06-D3(BJ)": 4.6, "rev-vdW-DF2": 4.01, "RPBE": 2.45, "ωB97M-V": 4.67}, "agreement": "The 4 methods with dispersion agree on the sign, and span 0.85 eV, or 17% of r²SCAN+rVV10's value. RPBE, without dispersion, has the same sign as r²SCAN+rVV10."}, {"quantity": "energy of the whole removal from this site", "definition": "[the starting surface] + iPrOH → [the surface without its Al atom and 3 F] + AlF₂(OiPr) + HF", "eV": {"r²SCAN+rVV10": 5.32, "HSE06-D3(BJ)": 5.04, "rev-vdW-DF2": 4.46, "RPBE": 2.98, "ωB97M-V": 5.11}, "agreement": "The 4 methods with dispersion agree on the sign, and span 0.86 eV, or 16% of r²SCAN+rVV10's value. RPBE, without dispersion, has the same sign as r²SCAN+rVV10."}], "states": {"about": "All of these are r²SCAN+rVV10's, unless a key names another method. An atom's number is its place in the cell, and a bonded neighbour is any atom within about 1.3 times the sum of the covalent radii. A slab's gap and edges are those of the whole thin slab at its k-points, surface states and underside included, so they aren't the material's own. Where a molecule has no bound empty level, its LUMO is a state of its box. The dipole is the whole cell's, and is positive where its positive end is on top. Numbers differ from state to state. Positions are those of the reacting atom, its ligands and their bonded neighbours, or of the atoms around a vacancy, with the vacuum along +z.", "each": [{"state": "the starting surface", "formula": "Al₄₂O₄₂F₄₂", "bonded_neighbours_Å": {"Al104": "F113 1.76, F116 1.76, F120 1.76, O79 1.92, O74 1.92, O73 1.92"}, "bonds_that_tie_it_to_the_surface_Å": {"Al104": [1.76, 1.76, 1.76, 1.92, 1.92, 1.92]}, "bader_charges_e": {"Al104": 2.62}, "gap_eV": {"r²SCAN+rVV10": 7.71, "HSE06-D3(BJ)": 8.7}, "band_edges_from_the_vacuum_eV": {"r²SCAN+rVV10": {"highest_filled": -9.32, "lowest_empty": -1.61}, "HSE06-D3(BJ)": {"highest_filled": -10.19, "lowest_empty": -1.5}}, "dipole_e_Å": -0.04, "positions_Å": "O73 1.11 0.96 10.24; O74 0.28 -1.44 10.24; O79 -1.39 0.48 10.24; Al104 0.00 0.00 11.48; F113 1.52 -0.31 12.31; F116 -1.03 -1.15 12.31; F120 -0.49 1.47 12.31"}, {"state": "the surface with 1 OiPr on its Al atom and 1 F fewer", "formula": "Al₄₂C₃H₇O₄₃F₄₁", "other_starts_relaxed_by_dft_lie_higher_by_eV": [0.09, 0.17], "bonded_neighbours_Å": {"Al104": "F113 1.77, F119 1.77, O126 1.79, O74 1.93, O79 1.94, O73 1.96"}, "bonds_that_tie_it_to_the_surface_Å": {"Al104": [1.77, 1.77, 1.93, 1.94, 1.96]}, "ligands'_bonds_to_metal_atoms_Å": ["OiPr: O126–Al96 1.87, O126–Al104 1.79"], "rise_from_its_starting_place_Å": 0.05, "bader_charges_e": {"Al104": 2.61, "O126": -1.44, "sum over the ligands": -0.81}, "gap_eV": {"r²SCAN+rVV10": 6.68, "HSE06-D3(BJ)": 7.64}, "band_edges_from_the_vacuum_eV": {"r²SCAN+rVV10": {"highest_filled": -7.8, "lowest_empty": -1.12}, "HSE06-D3(BJ)": {"highest_filled": -8.64, "lowest_empty": -1.01}}, "dipole_e_Å": 0.34, "positions_Å": "O73 1.11 0.96 10.24; O74 0.27 -1.44 10.27; O79 -1.39 0.48 10.26; Al96 -0.89 -2.58 11.23; Al104 -0.01 -0.01 11.53; F113 1.56 -0.30 12.29; F119 -0.46 1.51 12.30; O126 -0.98 -1.17 12.47; C127 -1.07 -1.35 13.93; C128 -2.10 -0.41 14.53; C129 0.27 -1.18 14.61; H130 -1.40 -2.38 14.06; H131 -3.07 -0.53 14.06; H132 -1.78 0.62 14.43; H133 -2.19 -0.64 15.59; H134 0.62 -0.15 14.57; H135 1.04 -1.83 14.19; H136 0.15 -1.45 15.67"}, {"state": "iPrOH", "formula": "C₃H₈O", "bonded_neighbours_Å": {"H1": "O2 0.96"}, "bader_charges_e": {"H1": 0.55, "O2": -1.11}}, {"state": "HF", "formula": "HF", "bonded_neighbours_Å": {"H1": "F2 0.92"}, "bader_charges_e": {"H1": 0.72, "F2": -0.72}}, {"state": "the surface without its Al atom and 3 F", "formula": "Al₄₁O₄₂F₃₉", "bonded_neighbours_Å": {"O74": "Al96 1.75, Al70 1.79, Al62 1.88", "O79": "Al92 1.75, Al69 1.79, Al62 1.88", "O73": "Al95 1.75, Al67 1.79, Al62 1.88", "Al96": "O74 1.75, O78 1.82, O83 1.86, F112 1.85, F118 1.86", "Al92": "O79 1.75, O76 1.82, O82 1.86, F106 1.85, F116 1.86", "Al95": "O73 1.75, O81 1.82, O88 1.86, F115 1.85, F111 1.86", "F116": "Al103 1.78, Al92 1.86", "F111": "Al99 1.78, Al95 1.86"}, "gap_eV": {"r²SCAN+rVV10": 6.72, "HSE06-D3(BJ)": 7.78}, "dipole_e_Å": 0.28, "positions_Å": "O73 7.45 11.89 10.23; O74 6.58 9.39 10.23; O79 4.84 11.39 10.23; Al92 4.46 12.93 10.98; Al95 8.96 11.46 10.98; Al96 5.44 8.29 10.98; F111 8.82 12.80 12.26; F116 3.37 12.13 12.26"}, {"state": "AlF₂(OiPr)", "formula": "AlC₃H₇OF₂", "bonded_neighbours_Å": {"Al1": "F3 1.63, F2 1.64, O4 1.66"}, "bader_charges_e": {"Al1": 2.58, "F2": -0.88, "F3": -0.87, "O4": -1.44}, "homo_lumo_gap_eV": {"r²SCAN+rVV10": 5.92, "HSE06-D3(BJ)": 6.7}, "positions_Å": "Al1 8.19 10.87 7.70; F2 8.16 11.87 9.01; F3 7.99 11.55 6.23; O4 8.43 9.23 7.82; C5 8.54 8.27 8.87; C6 7.52 8.54 9.96; C7 8.39 6.89 8.26; H8 9.55 8.36 9.29; H9 7.62 7.81 10.77; H10 6.51 8.46 9.55; H11 7.65 9.54 10.38; H12 7.39 6.78 7.83; H13 8.52 6.12 9.02; H14 9.12 6.74 7.47"}, {"state": "AlF₃", "formula": "AlF₃", "bonded_neighbours_Å": {"Al1": "F4 1.63, F3 1.63, F2 1.63"}, "bader_charges_e": {"Al1": 2.6, "F4": -0.87}}]}, "run_times": ["r²SCAN+rVV10 relaxation in our DFT code, with the learned potential PET-MAD choosing the steps, 6 runs (122 to 136 atoms): 31 to 85 s each on 16 vCPUs (AMD EPYC, Intel Xeon).", "r²SCAN+rVV10 single point in our DFT code, with a search for lower electronic states, 6 runs (122 to 136 atoms): 44 to 143 s each on 16 vCPUs (AMD EPYC, Intel Xeon).", "search for low forms with the learned potential PET-MAD and D3(BJ), 5 runs (122 to 136 atoms): 1,740 to 4,270 s each on 16 vCPUs (AMD EPYC, Intel Xeon).", "search for low forms with the learned potential PET-MAD and D3(BJ) (126 atoms): 1,660 s on 32 vCPUs (Intel Xeon).", "rev-vdW-DF2 single point in our DFT code, with a search for lower electronic states, 4 runs (122 to 136 atoms): 33 to 85 s each on 16 vCPUs (AMD EPYC, Intel Xeon).", "RPBE single point in our DFT code, with a search for lower electronic states, 4 runs (122 to 136 atoms): 27 to 36 s each on 16 vCPUs (AMD EPYC).", "HSE06-D3(BJ) single point in our DFT code, with a search for lower electronic states, 3 runs (122 to 126 atoms): 11 to 13 s each on one H200.", "ωB97M-V single point in our DFT code, with a search for lower electronic states, 3 runs (122 to 126 atoms): 25 to 26 s each on one H200.", "HSE06-D3(BJ) single point in our DFT code, with a search for lower electronic states (136 atoms): 15 s on one H100.", "ωB97M-V single point in our DFT code, with a search for lower electronic states (136 atoms): 26 s on one H100.", "search for a molecule's low forms with the learned potential OrbMol-v2, 4 runs (2 to 14 atoms): 16 to 26 s each on 8 vCPUs (AMD EPYC).", "r²SCAN+rVV10 relaxation of a molecule in our DFT code, with the learned potential OrbMol-v2 choosing the steps, 4 runs (2 to 14 atoms): 12 to 50 s each on 16 vCPUs (AMD EPYC, Intel Xeon).", "r²SCAN+rVV10 single point of a molecule in our DFT code, with a search for lower electronic states, 4 runs (2 to 14 atoms): 29 to 79 s each on 8 vCPUs (AMD EPYC).", "rev-vdW-DF2 single point of a molecule in our DFT code, with a search for lower electronic states, 4 runs (2 to 14 atoms): 18 to 57 s each on 8 vCPUs (AMD EPYC).", "RPBE single point of a molecule in our DFT code, with a search for lower electronic states, 4 runs (2 to 14 atoms): 9 to 33 s each on 8 vCPUs (AMD EPYC).", "HSE06-D3(BJ) single point of a molecule in our DFT code, with a search for lower electronic states, 3 runs (2 to 12 atoms): 19 to 32 s each on 8 vCPUs (AMD EPYC).", "a run of our DFT code that needed more memory (12 atoms): 41 s on 8 vCPUs (AMD EPYC).", "ωB97M-V single point of a molecule in our DFT code, with a search for lower electronic states (12 atoms): 16 s on one H200.", "ωB97M-V single point of a molecule in our DFT code, with a search for lower electronic states, 2 runs (2 to 4 atoms): 63 to 66 s each on 8 vCPUs (AMD EPYC).", "HSE06-D3(BJ) single point of a molecule in our DFT code, with a search for lower electronic states (14 atoms): 53 s on 16 vCPUs (AMD EPYC).", "ωB97M-V single point of a molecule in our DFT code, with a search for lower electronic states (14 atoms): 109 s on 16 vCPUs (AMD EPYC)."]}